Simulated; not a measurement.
{"formula": "CrFeRh4Ga2", "space_group": "P4/mmm", "property": "magnetocrystalline anisotropy and orbital moments", "method": {"name": "r²SCAN with spin–orbit coupling, in the projected form, by second variation, summed by tetrahedra", "program": "dft", "known_error": "On 20 ferromagnetic metals in our tests, given their measured structures and orders, it had the measured easy direction for 16 and the anisotropy constant within a factor of two for 10, but another order can reverse its sign. r²SCAN has no unique form for spins that can tilt. On 60 random magnets with small cells, in the DFT code but with smearing, older PAW data and coarser k-meshes, the spin–orbit part in its multicollinear form, which we trust less, differed from the projected form's by a median of 21%, and had the other sign for 6. In the projected form, second variation came within 10% of self-consistent runs for 56 of the 58 of those that had both."}, "notes": ["The anisotropy field is 2K/M, the magnetic hardness is √(K/μ₀M²), and the bound on the energy product is for a coercivity as large as that field.", "The anisotropy is for 0 K, and includes the dipolar energy. We haven't tested the orbital moments against measurements.", "An element's sites are numbered as they come in the structure.", "The remaining notes are on the crystal's structure and ground state.", "r²SCAN can give a metal moments that are too large, or that the real one lacks, and can choose the wrong order."], "structure": {"cell": {"a": 4.258, "c": 5.959}, "sites": [["Cr", "1a", 0, 0, 0], ["Fe", "1d", 0.5, 0.5, 0.5], ["Rh", "4i", 0, 0.5, 0.2528], ["Ga", "1b", 0, 0, 0.5], ["Ga", "1c", 0.5, 0.5, 0]], "relaxed_in": "r²SCAN", "starting_structure": "a calculated one from the Open Quantum Materials Database"}, "values": {"anisotropy_constant_MJ_per_m3": 1.31, "anisotropy_energy_meV_per_magnetic_atom": 0.44, "easy_axis": "c", "direction_is_clear_of_the_k_point_error": true, "anisotropy_field_T": 3.8, "magnetic_hardness_parameter": 1.48, "bound_on_the_energy_product_kJ_per_m3": 149, "spin_magnetisation_T": 0.87, "orbital_moments_μB": {"spins along c": {"Cr": 0.029, "Fe": 0.057, "Rh": 0.007, "Ga1": 0.0, "Ga2": 0.003}, "spins along a": {"Cr": 0.011, "Fe": 0.059, "Rh": 0.01, "Ga1": 0.005, "Ga2": -0.002}}}, "ground_state": {"method": "r²SCAN", "program": "dft", "energy_above_hull_meV_per_atom": 0, "magnetic_order": "ferromagnetic"}, "notes_on_the_results": {"notes": ["Spin–orbit coupling is added to the collinear state by second variation. In r²SCAN the spin moments within atomic spheres are Cr 2.88, Fe 3.42, Rh 0.45, Ga2 −0.03 μB. The magnetic atoms are taken to be those of Cr and Fe.", "The easy axis is c. Spins at right angles to it, along a, cost 0.44 meV per magnetic atom more, so K = 1.31 MJ/m³, to within about 0.06 from the k-points and how they are summed.", "In meV per magnetic atom, the energy along a less that along c is made of +0.41 from spin–orbit coupling in second variation with smearing, +0.03 from removing the smearing and +0.00 from the dipolar fields between the atoms (without a sample's shape). Half the change in each element's spin–orbit energy is Cr −0.08, Fe −0.02, Rh +0.49, Ga +0.01. That splits what two elements cause together equally between them, and would add up to the first part if second order were exact.", "Orbital moments are means over a site's atoms, projected on orthogonalised (Löwdin) atomic orbitals, in second variation, and positive where parallel to the atom's spin.", "The dipolar part is summed over the spin density of the run without spin–orbit coupling. It leaves out each atom's field on itself, taking an atom to be all the points that lie nearest to it.", "In its projected form, r²SCAN sees the spin density only along the direction that is being tested, so a tilt of the spins away from that direction has no exchange field.", "The finest k-mesh has 3,456 points. The directions' energies are summed on it by tetrahedra, which have no smearing but converge more slowly with the k-mesh. The density, the spin and orbital moments and the elements' shares have a Gaussian smearing of 0.1 eV. The PAW data and the cutoff, of 561 eV, are the defaults of the DFT code."]}, "run_times": {"this_property": ["r²SCAN single point (8 atoms, 432 k-points, spin-polarised): 23 s on 4 vCPUs (Intel Xeon).", "NumPy and SciPy, dipolar sum over the spin density: 5 s on 4 vCPUs (Intel Xeon).", "r²SCAN single point with force-theorem magnetic anisotropy, continued from the converged state (8 atoms, 432 k-points, 3,456-point k-mesh for the non-self-consistent bands, spin-polarised): 3.5 min on 4 vCPUs (Intel Xeon).", "Together these used 16 vCPU-minutes."]}}